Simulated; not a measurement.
{"formula": "MnGa2PuO8", "space_group": "Cmmm", "property": "magnetic ground state among collinear orders", "method": {"name": "r²SCAN", "program": "dft", "known_error": "On compounds of Ce, Yb and the actinides in our tests, it told rightly whether a magnet has a net moment or is an antiferromagnet in 29 of 41, and gave moments to 30 of 43 that have no magnetic order."}, "notes": ["The moments are spins alone, and a site's is that within a sphere whose radius is about 0.4 of its atom's shortest bond.", "A label such as O2 counts that element's sites, in the structure's order.", "The values with spin–orbit coupling rest on a further run, with no atom moved and the spins started along c. All the others leave it out. A small change in an actinide's spin doesn't show that the coupling matters little.", "A partly filled 5f shell has several states in r²SCAN, and a calculation can end in one that is up to 0.1 eV per atom above the lowest, with another gap and another ranking of the magnetic orders.", "The moments on plutonium are the spins alone, without the orbital moment, which opposes the spin and is usually as large or larger. The real moments on plutonium, and their order, may be quite different, or they may vanish.", "r²SCAN puts the filled 5f levels of plutonium too high and the empty ones too low, so the real gap may be much wider than r²SCAN's, as it was by 1.5 to 2 eV in our tests of three dioxides."], "caution": "Some of these results are doubtful; see the notes after them.", "structure": {"cell": {"a": 6.438, "b": 6.59, "c": 6.084}, "sites": [["Mn", "2a", 0, 0, 0], ["Ga", "4l", 0, 0.5, 0.2328], ["Pu", "2d", 0, 0, 0.5], ["O", "4g", 0.2967, 0, 0], ["O", "4h", 0.3164, 0, 0.5], ["O", "8n", 0, 0.1916, 0.2318]], "relaxed_in": "r²SCAN", "starting_structure": "a calculated one from the Alexandria database"}, "values": {"magnetic_order": "ferromagnetic", "kind_of_order_is_decided_in_this_method": false, "net_moment_μB_per_formula_unit": 5.0, "magnetisation_T": 0.45, "site_moments_μB": {"Mn": 2.45, "Pu": 2.18, "O2": -0.06, "O3": -0.08}, "with_spin_orbit": {"sizes_of_spin_moments_μB": {"Mn": 2.46, "Pu": 2.01}, "net_spin_moment_μB_per_formula_unit": 4.9}, "without_it_on_the_same_k_points": {"sizes_of_spin_moments_μB": {"Mn": 2.45, "Pu": 2.18}, "net_spin_moment_μB_per_formula_unit": 5.0}, "list_of_orders": [{"order": "parallel spins", "energy_meV_per_magnetic_atom": 0}, {"order": "spins opposed in none of the Mn–Pu pairs at 3.04 Å, half of the Mn–Mn pairs at 4.61 Å and all at 6.59 Å", "energy_meV_per_magnetic_atom": 0.6}, {"order": "spins opposed in none of the Mn–Pu pairs at 3.04 Å, half of the Mn–Mn pairs at 4.61 Å and none at 6.59 Å", "energy_meV_per_magnetic_atom": 0.7}, {"order": "spins opposed in all of the Mn–Pu pairs at 3.04 Å, half of the Mn–Mn pairs at 4.61 Å and all at 6.59 Å", "energy_meV_per_magnetic_atom": 70}, {"order": "Mn opposed to Pu (spins opposed in all of the Mn–Pu pairs at 3.04 Å, none of the Mn–Mn pairs at 4.61 Å and none at 6.59 Å)", "energy_meV_per_magnetic_atom": 76}]}, "ground_state": {"method": "r²SCAN", "program": "dft", "energy_above_hull_meV_per_atom": 96}, "notes_on_the_results": {"notes": ["By their coarse meshes of k-points, the list's energies can be several meV off.", "The magnetic order is undecided, since the lowest states are too close to rank with confidence. One of them has opposed spins and no net moment, and the values are for another.", "This is the lowest state found from 17 collinear starts. The list's distances and energies, per Mn or Pu atom, are from rougher runs with fewer k-points, on the structure relaxed from parallel spins. With the full k-points, and relaxed only where that promised a gain, the best other state lies 0.6 meV per Mn or Pu atom higher. The gap depends on the order: in r²SCAN and on the same k-points, another state, with opposed spins and no net moment, has a gap that is 0.23 eV wider. The list leaves out further states, from +5.5 up."]}}